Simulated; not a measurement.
{"film": "amorphous In–Zn oxide (In:Zn = 1:3)", "defect": "one H in an oxygen vacancy", "method": "Plane-wave PAW DFT in VASP 6.6.1, with the potentials In_d, Ga_d_GW, Zn, O and H, at 450 eV, in a periodic amorphous cell of about 72 metal atoms, made self-consistent at the one k-point (¼, ¼, ¼). Each run begins with a rough one in PBEsol, which in a charged cell gives a BRMIX warning, as it starts from neutral atoms. Every run is a single point at a structure that r²SCAN relaxed in our DFT code, in a cell that a learned potential had quenched. A defect's structure is a minimum from a search about one site. It needn't be the lowest there, nor its charge the stable one. The cell has one defect for about 100 O, and a uniform background cancels any charge. Its O are matched to the perfect film's by the least movement, which also names any vacant site, and a distance from the defect is from the nearest of that site and its H. r²SCAN and LAK are meta-GGAs, and HSE06 is a screened hybrid. A quadrupole coupling, as NMR sees it, is C_Q = eQV_zz/h, where V_zz is the largest principal value in size of the electric field gradient at the nucleus, with the atoms at rest and no spin. η is that tensor's asymmetry, from 0 to 1, and near 1 the sign of C_Q means little. Q is 2.85783 for ²H, −25.58 for ¹⁷O, 772 for ¹¹⁵In, 107 for ⁷¹Ga and 122 for ⁶⁷Zn, in mb (Pyykkö, Mol. Phys. 116, 1328, 2018), the last good to 8%. The cores are frozen, so their polarisation is left out. The atoms described are any H, any hydroxyl's O, the nearest metal to any H on metal and, where electrons are trapped, the nearby metal or pair of metals whose spheres gain most s electrons in r²SCAN. Beside an H, those must also match the metals that hold the electrons in our DFT code. If that leaves no O or no metal, the most changed one is added, which is that within 4 Å whose 1s level the defect moves most, up or down. In, Ga and Zn count as bonded to O within 2.65, 2.35 and 2.5 Å, and to H within 2.45, 2.2 and 2.25, and H to O within 1.3.", "film's_making": "The film is modelled by 7 cubic, periodic and stoichiometric cells of 153 atoms, with no surface and no hydrogen of their own. A learned potential cooled each from a melt, at 30 K/ps from 1,900 to 700 K, at no pressure. Most compositions were cooled more slowly, but those like this one then tend to crystallise. 3 more of this film's cells were dropped for beginning to crystallise. r²SCAN relaxed the cells to zero pressure, though a cube keeps a shear stress of about 1 GPa, and aged them: it put a vacancy (neutral, and +2) or a proton at each O, or a hydride beside each metal atom, relaxed, undid that and relaxed again, and kept any form that was over 0.04 eV lower with no O–O or metal–metal bond. A wider search can still find lower ones. A sputtered or ALD film isn't made so, and its structure may differ.", "known_errors": "Against PySCF's r²SCAN with all electrons in 11 small molecules, the gradients at In, Ga and Zn were on average 10 to 12% too small with the usual potentials, and 2 to 4% with semicore ones, which free the next s and p shells. With either they were about 4% too small at O, and 3% too large at H. In four cells of amorphous InGaZnO₄, semicore potentials raised In's by 10%, Ga's by 9% and Zn's by 4%. No value here is corrected for that. In five defects' cells with the usual potentials, a cutoff of 600 eV or four k-points moved an element's in r²SCAN by under 1% on average. No larger cell was tried, and no second code has repeated a film.", "lab_check": "Against seven measured couplings of Zn, Ga and O in crystalline oxides and hydroxides, r²SCAN's median miss was 20%, which misses our bar of 15%, LAK's 20% and HSE06's 18%. r²SCAN's were 20 to 26% too small at three Ga, 43% at the one Zn, and up to 17% too large at three O. With semicore potentials, which we tried afterwards, its median miss was 18%. We found none at In or H, or in a film.", "series": "Quadrupole couplings: single H atoms in oxygen vacancies in amorphous In–Zn oxide (In:Zn = 1:3)", "cell": {"name": "cell 7, site 129", "atoms_with_no_defect": "In18 Zn54 O81", "side_Å": 12.42, "film's_density_g/cm³": 6.03}, "charge": "−1", "hydrogen_is": "H on metal", "metals_about_the_vacant_site_in_the_perfect_film": "InZn3", "atoms_within_4_Å_of_the_defect_or_described_below,_by_their_numbers_in_this_cell,_xyz_in_Å": "the vacant site: -1.32 2.07 0.54; H 152: 0.00 0.00 0.00; Zn 36: 0.02 1.60 0.11; Zn 57: -1.45 2.25 2.20; Zn 23: -1.00 -0.58 -1.25; In 8: -1.60 4.15 0.27; Zn 32: -2.84 0.59 0.40; O 79: 0.29 -1.35 1.67; O 104: 0.53 -1.17 -2.27; O 141: -2.19 0.89 -1.68; O 120: -2.37 0.47 2.40; O 144: -2.37 -1.35 -0.02; O 95: 0.80 2.05 -1.74; Zn 70: -0.90 -2.54 0.89; Zn 69: 1.67 0.35 -2.26; O 117: -0.85 4.20 2.44; O 151: 1.94 2.03 0.77; O 126: -1.77 3.96 -1.85; Zn 59: -1.01 2.25 -2.52; Zn 45: 1.30 -2.64 -1.14; O 89: -0.07 1.39 3.45; O 91: -3.88 4.11 0.50; O 142: 0.58 4.76 0.19; In 10: -0.70 -0.64 3.32; O 116: -4.66 1.28 0.24; Zn 42: 2.09 -1.70 2.20; Zn 64: 1.69 3.46 -0.65; O 101: 2.70 -2.28 0.12; O 110: -3.27 3.03 3.35; O 118: 3.37 0.35 -1.24; In 7: 1.85 1.54 2.76; O 148: -0.15 -3.71 -0.39; Zn 51: 3.70 0.91 0.63", "about_this_form": ["In r²SCAN this form's highest filled level lies over the conduction edge or within 0.3 eV of it, so in a larger cell the band may take its electrons.", "Its H is bonded as at charge +1, and metals nearby trap the two further electrons. Except in Ga-rich films with no In, such forms nearly always lie over their site's form at +1 in HSE06, even with the Fermi level at the conduction edge."], "nuclei": [{"nucleus": "²H of atom 152", "is": "an H on metal", "neighbours_(and_how_many_O_each_metal_has)": "Zn at 1.60 Å (2 O), Zn at 1.70 Å (3 O); nearest O at 2.17 and 2.61 Å", "C_Q_MHz": {"r²SCAN": 0.064, "LAK": 0.066, "HSE06": 0.066}, "η": {"r²SCAN": 0.44, "LAK": 0.44, "HSE06": 0.44}}, {"nucleus": "¹⁷O of atom 79", "is": "the most changed O within 4 Å", "neighbours_(and_how_many_O_each_metal_has)": "Zn at 1.86 Å (4 O), Zn at 1.91 Å (5 O), In at 2.04 Å (5 O); H at 2.17 Å", "from_the_defect_Å": 2.16, "in_the_perfect_film": "Zn at 1.95 Å (4 O), Zn at 1.98 Å (4 O), Zn at 2.12 Å (5 O), In at 2.25 Å (5 O)", "moved_from_there_Å": 0.76, "in_the_perfect_film_in_r²SCAN": {"C_Q_MHz": -2.61, "η": 0.45}, "C_Q_MHz": {"r²SCAN": 4.52, "LAK": 4.31, "HSE06": 4.68}, "η": {"r²SCAN": 0.36, "LAK": 0.37, "HSE06": 0.35}}, {"nucleus": "⁶⁷Zn of atom 36", "is": "a metal with a share of the trapped electrons", "neighbours": "O at 2.06 and 2.08 Å; H at 1.60 Å; nearest metal Zn at 2.61 Å", "from_the_defect_Å": 1.48, "in_the_perfect_film": "O at 1.98, 1.99, 2.01 and 2.05 Å; nearest metal Zn at 2.78 Å", "moved_from_there_Å": 0.69, "s_electrons_gained_in_r²SCAN": 0.12, "in_the_perfect_film_in_r²SCAN": {"C_Q_MHz": 21.5, "η": 0.53}, "C_Q_MHz": {"r²SCAN": -18.2, "LAK": 19.3, "HSE06": 19.1}, "η": {"r²SCAN": 0.98, "LAK": 0.97, "HSE06": 0.99}}, {"nucleus": "⁶⁷Zn of atom 57", "is": "a metal with a share of the trapped electrons", "neighbours": "O at 2.01, 2.05, 2.06 and 2.29 Å; nearest metal Zn at 2.63 Å", "from_the_defect_Å": 1.67, "in_the_perfect_film": "O at 1.96, 2.03, 2.03, 2.09 and 2.13 Å; nearest metal Zn at 2.74 Å", "moved_from_there_Å": 0.34, "s_electrons_gained_in_r²SCAN": 0.05, "in_the_perfect_film_in_r²SCAN": {"C_Q_MHz": 10.3, "η": 0.9}, "C_Q_MHz": {"r²SCAN": -21.5, "LAK": -21.4, "HSE06": -21.8}, "η": {"r²SCAN": 0.5, "LAK": 0.57, "HSE06": 0.56}}], "other_atoms_within_4_Å": {"columns": "the atom (and its neighbours), its distance from the defect in Å, C_Q in MHz in the perfect film in r²SCAN, the same here in r²SCAN, LAK and HSE06, and η here in r²SCAN", "rows": ["Zn 23 (3 O and 1 H, was 5 O) 1.70 23.6 -19.5 -19.5 -20.3 0.58", "In 8 (5 O, was 6 O) 2.12 -104 -109 -109 -115 0.72", "Zn 32 (4 O) 2.13 14.6 20.7 21.1 20.8 0.50", "O 104 (Zn4) 2.61 -2.05 1.73 1.59 1.78 0.51", "O 141 (Zn4) 2.66 -1.63 -1.26 -1.21 -1.24 0.82", "O 120 (InZn3, was InZn2) 2.68 -3.40 3.20 3.11 3.25 0.91", "O 144 (Zn5) 2.73 1.57 1.72 1.67 1.77 0.20", "O 95 (Zn4) 2.81 -1.45 2.68 2.49 2.72 0.41", "Zn 70 (4 O) 2.83 -14.9 21.8 22.2 22.4 0.57", "Zn 69 (4 O) 2.84 -15.8 17.9 18.3 18.5 0.93", "O 117 (In3Zn) 2.89 2.75 -2.72 -2.65 -2.88 0.50", "O 151 (InZn3) 2.91 2.59 3.92 3.64 4.06 0.25", "O 126 (InZn3) 3.08 -1.96 -2.03 -1.87 -2.15 0.76", "Zn 59 (4 O) 3.08 -14.4 -16.0 -16.2 -16.8 0.51", "Zn 45 (4 O) 3.16 14.4 15.3 15.7 -15.8 0.98", "O 89 (In2Zn2) 3.24 -3.52 -2.81 -2.71 -2.95 0.54", "O 91 (In2Zn2) 3.28 -3.41 -3.13 -2.96 -3.39 0.48", "O 142 (In3Zn) 3.31 -1.78 -1.57 -1.41 -1.68 0.54", "In 10 (5 O) 3.45 279 196 195 210 0.58", "O 116 (In2Zn2) 3.45 1.57 1.56 1.46 1.68 0.61", "Zn 42 (5 O) 3.48 11.5 14.0 14.3 -14.5 0.99", "Zn 64 (4 O) 3.51 16.5 19.5 19.9 20.0 0.47", "O 101 (Zn4) 3.54 1.81 1.83 1.74 1.88 0.48", "O 110 (InZn3) 3.55 3.52 3.48 3.32 3.65 0.72", "O 118 (InZn3) 3.61 3.44 3.11 2.91 3.25 0.55", "In 7 (4 O) 3.66 -182 -158 -157 -169 0.92", "O 148 (InZn3) 3.73 3.54 3.28 3.04 3.40 0.34", "Zn 51 (5 O) 3.86 11.5 12.1 12.3 12.2 0.91"]}, "run_times": ["r²SCAN ground state, with core levels and field gradients, in VASP, 2 runs (153 atoms): 349 to 355 s each on 16 vCPUs (Intel Xeon).", "LAK ground state, with core levels and field gradients, in VASP (153 atoms): 529 s on 16 vCPUs (AMD EPYC).", "HSE06 ground state, with core levels and field gradients, in VASP (153 atoms): 2,698 s on 16 vCPUs (AMD EPYC)."]}